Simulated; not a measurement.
{"formula": "Zn3GaRhO6", "space_group": "R3m", "property": "infrared spectrum", "method": {"name": "r²SCAN, from the harmonic vibrations at Γ and the Born charges", "program": "dft", "known_error": "In our tests of r²SCAN on 200 measured infrared and Raman lines of 41 crystals, half of the frequencies were within 1.6% and nine in ten within 7%, soft ones worst, but no intensity was compared with a measurement."}, "notes": ["By symmetry, the optical modes are 10A1 + 10E, seen in both Raman and infrared spectra.", "Only a few kinds of bond are examined in naming a mode's motion, so it may also stretch others.", "The lines are at their harmonic, transverse frequencies. Stability away from Γ wasn't calculated. Intensities are areas, averaged over directions and for a mole of the formula as it's written. A relative one has the largest as 100. Brackets give the direction of the field that is absorbed. Only the main shares of the kinetic energy are given.", "The remaining notes are on the crystal's structure and ground state.", "The gap of an oxide of Zn, Cd, In or tetravalent Sn in r²SCAN is often half the real one."], "caution": "Some of these results are doubtful; see the notes after them.", "structure": {"cell": {"a": 3.224, "c": 41.029}, "sites": [["Zn", "3a", 0, 0, 0], ["Zn", "3a", 0, 0, 0.1286], ["Zn", "3a", 0, 0, 0.5258], ["Ga", "3a", 0, 0, 0.3976], ["Rh", "3a", 0, 0, 0.2629], ["O", "3a", 0, 0, 0.0644], ["O", "3a", 0, 0, 0.1766], ["O", "3a", 0, 0, 0.3493], ["O", "3a", 0, 0, 0.4461], ["O", "3a", 0, 0, 0.5735], ["O", "3a", 0, 0, 0.9524]], "relaxed_in": "r²SCAN", "starting_structure": "a calculated one, made by putting other elements into a structure from the Materials Project or the Crystallography Open Database and relaxing it with the learned potential PET-OMat"}, "values": {"infrared_active_lines": 20, "strongest_line_cm-1": 366, "its_intensity_km_per_mol": 1063, "total_intensity_km_per_mol": 5767, "highest_polar_longitudinal_frequency_cm-1": 673, "lines": [{"frequency_cm-1": 51, "symmetry": "E (⊥ c)", "relative_intensity": 0, "raman_active": true, "kinetic_energy": "Rh 47%, Zn 20%, O 20%"}, {"frequency_cm-1": 65, "symmetry": "E (⊥ c)", "relative_intensity": 0, "raman_active": true, "kinetic_energy": "Zn 73%, O 17%"}, {"frequency_cm-1": 97, "symmetry": "E (⊥ c)", "relative_intensity": 0, "raman_active": true, "kinetic_energy": "Zn 86%"}, {"frequency_cm-1": 144, "symmetry": "E (⊥ c)", "relative_intensity": 0, "raman_active": true, "kinetic_energy": "Ga 53%, Zn 37%"}, {"frequency_cm-1": 146, "symmetry": "A1 (∥ c)", "relative_intensity": 0, "raman_active": true, "kinetic_energy": "Rh 32%, Ga 27%, O 21%"}, {"frequency_cm-1": 163, "symmetry": "A1 (∥ c)", "relative_intensity": 0, "raman_active": true, "kinetic_energy": "Zn 77%, O 15%"}, {"frequency_cm-1": 242, "symmetry": "A1 (∥ c)", "relative_intensity": 20, "raman_active": true, "kinetic_energy": "Zn 61%, Rh 17%"}, {"frequency_cm-1": 254, "symmetry": "A1 (∥ c)", "relative_intensity": 5, "raman_active": true, "kinetic_energy": "Zn 73%"}, {"frequency_cm-1": 366, "symmetry": "A1 (∥ c)", "relative_intensity": 100, "raman_active": true, "kinetic_energy": "O 65%, Ga 29%"}, {"frequency_cm-1": 407, "symmetry": "E (⊥ c)", "relative_intensity": 97, "raman_active": true, "kinetic_energy": "O 83%, Zn 17%", "motion": "stretches Zn–O"}, {"frequency_cm-1": 436, "symmetry": "E (⊥ c)", "relative_intensity": 91, "raman_active": true, "kinetic_energy": "O 87%", "motion": "stretches Zn–O"}, {"frequency_cm-1": 441, "symmetry": "E (⊥ c)", "relative_intensity": 30, "raman_active": true, "kinetic_energy": "O 87%", "motion": "stretches Zn–O"}, {"frequency_cm-1": 468, "symmetry": "E (⊥ c)", "relative_intensity": 0, "raman_active": true, "kinetic_energy": "O 100%"}, {"frequency_cm-1": 497, "symmetry": "E (⊥ c)", "relative_intensity": 92, "raman_active": true, "kinetic_energy": "O 78%, Rh 22%"}, {"frequency_cm-1": 499, "symmetry": "A1 (∥ c)", "relative_intensity": 43, "raman_active": true, "kinetic_energy": "O 93%", "motion": "stretches Zn–O"}, {"frequency_cm-1": 562, "symmetry": "A1 (∥ c)", "relative_intensity": 1, "raman_active": true, "kinetic_energy": "O 97%", "motion": "stretches Ga–O"}, {"frequency_cm-1": 573, "symmetry": "A1 (∥ c)", "relative_intensity": 2, "raman_active": true, "kinetic_energy": "O 89%", "motion": "stretches Zn–O and Ga–O"}, {"frequency_cm-1": 621, "symmetry": "A1 (∥ c)", "relative_intensity": 0, "raman_active": true, "kinetic_energy": "O 95%", "motion": "stretches Zn–O"}, {"frequency_cm-1": 638, "symmetry": "E (⊥ c)", "relative_intensity": 56, "raman_active": true, "kinetic_energy": "O 86%", "motion": "stretches Ga–O"}, {"frequency_cm-1": 642, "symmetry": "A1 (∥ c)", "relative_intensity": 2, "raman_active": true, "kinetic_energy": "O 88%", "motion": "stretches Zn–O"}]}, "ground_state": {"method": "r²SCAN", "program": "dft", "energy_above_hull_meV_per_atom": 32, "magnetic_order": "none"}, "notes_on_the_results": {"notes": ["The second strongest line, at 407 cm⁻¹, is 97% as strong as the strongest, so a small error could make them change places.", "The Born charges, as means over directions and each element's atoms, are 2.12 for Zn, 3.13 for Ga, 2.56 for Rh and −2.01 for O. A line's dipole needn't follow from the mean Born charges, since their principal values run from 0.74 to 3.48 for Rh and from −2.38 to −1.34 for O."]}, "run_times": {"this_property": ["r²SCAN DFPT Γ-point phonons, permittivity and Born charges with their ground state (11 atoms, 200 k-points, further k-points of its own for the field's response): 44 s on 16 vCPUs (AMD EPYC)."]}}